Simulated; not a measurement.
{"formula": "Na2LiAlAs2", "space_group": "Ibam", "property": "band gap", "method": {"name": "HSE06, without phonons or spin–orbit coupling, but for the values that name the coupling", "program": "dft", "known_error": "In our tests on 150 semiconductors to which it gave 1 to 4 eV, HSE06 missed the measured gap by 0.3 eV on average, and was up to about 1 eV too narrow in ionic ones."}, "notes": ["HSE06's band edges were sought on its k-mesh, at points where the ground state's bands lie at or near their edges, and where its own levels pointed to a narrower gap. So a place that symmetry doesn't fix is usually taken from those bands, and is only rough.", "In our tests on 16 gaps under 4 eV, HSE06 with the coupling was 0.2 eV narrower than measured on average, and it can be 1 eV narrower in an ionic crystal.", "Coordinates of k are in the reciprocal axes of the conventional cell."], "caution": "The crystal's structure or ground state is in some doubt; see the notes after the results.", "values": {"band_gap_eV": 2.01, "gap_type": "indirect", "valence_top_at": "Γ", "conduction_bottom_at": "near k = (0, 1, 0.2)", "least_direct_gap_eV": 2.26, "least_direct_gap_at": "near k = (0, 0.19, 0)", "band_gap_with_spin_orbit_eV": 1.94}, "structure": {"cell": {"a": 5.933, "b": 13.799, "c": 6.056}, "sites": [["Na", "8j", 0.2319, 0.1774, 0], ["Li", "4a", 0, 0, 0.25], ["Al", "4b", 0.5, 0, 0.25], ["As", "8j", 0.2284, 0.3948, 0]], "relaxed_in": "r²SCAN", "starting_structure": "a calculated one, made by putting other elements into a structure from the Materials Project or the Crystallography Open Database and relaxing it with the learned potential PET-OMat"}, "ground_state": {"method": "r²SCAN", "program": "dft", "energy_above_hull_meV_per_atom": 9, "band_gap_eV": 1.83, "magnetic_order": "none"}, "notes_on_the_results": {"notes": ["The gap with spin–orbit coupling is HSE06's, less the 0.07 eV that the coupling takes from the gap in r²SCAN on this structure.", "The remaining notes are on the crystal's structure and ground state.", "The crystal lies 9 meV per atom above another structure of this formula, one built by analogy with a form of Na₂LiGaAs₂, in space group Cmce."]}, "run_times": {"this_property": ["HSE06 single point with band energies (12 atoms, 48 k-points, bands at 6 k-points): 29 s on 16 vCPUs (Intel Xeon).", "r²SCAN+SOC single point with band energies (12 atoms, 36 k-points, with a search for the band edges over many further k-points): 4 s on 16 vCPUs (AMD EPYC).", "Together these used 8.8 vCPU-minutes.", "Of these, the runs added for a study of the band edges with spin–orbit coupling (methods run: r²SCAN+SOC) used 64 vCPU-seconds.", "A calculation may also rest on runs that weren't added for it."]}}